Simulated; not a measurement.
{"material": "amorphous Si₆₇P₂₃Al₁₀ oxide", "nominal_atomic_percent": {"Al": 3.26, "O": 67.37, "P": 7.5, "Si": 21.86}, "how_its_cells_were_made": "The learned potential PET-MAD-S 1.6 cooled 6 melts of about 100 atoms (starting temperature 4200 to 4400 K) at 92 to 97 K/ps, with its pressure corrected to DFT's, to 45% of their starting temperature, and then to 300 K in a few ps. VASP, in r²SCAN+rVV10 without spin, then relaxed each glass's atoms and volume at 0 K. Springs kept the hot anions from pairing. So fast a quench leaves more disorder than a real glass has, and the composition may really crystallise or unmix.", "cells": 6, "density": {"method": "The volume that VASP's r²SCAN+rVV10 gave after the learned potential's quench.", "known_error": "It was 4% from the measured density (root mean square) in 45 oxide glasses and dense films.", "caution": "Some of these results are doubtful; see the notes after them.", "g_per_cm3": 2.32, "notes_on_the_results": {"caution": ["In cell 3, 10% of the volume lies over 2.2 Å from any atom, where another cell of this glass has 2%. Such holes can put the density, the conductivity and the dielectric constants far under a dense film's."]}}, "thermal_conductivity": {"method": "Calculated by the harmonic theory of Allen and Feldman, in r²SCAN+rVV10 without spin, by our plane-wave PAW DFT code. That relaxed each cell's atoms again at its volume, to 0.003 eV/Å, and found its force constants by perturbation theory, at 500 eV and Γ. They were interpolated to 4×4×4 wavevectors, with the long-ranged forces of the Born charges. A mode's diffusivity sums its couplings to the others by the heat flux, and we gave that sum's delta function a Gaussian's standard deviation of 1.5 to 1.6 meV, which is four spacings of the lower half of the modes. The modes have Bose–Einstein statistics, and the structure is frozen at every temperature. Anharmonicity, the long free paths of sound waves, any electrons' heat and a film's interfaces are left out.", "known_error": "It usually reads low, and it failed its check on films. For about 55 bulk oxide glasses at room temperature, it gave a median 0.8 of the measured value, and 0.65 to 1.1 for eight in ten. About a quarter of those were measured as diffusivities, which we multiplied by our own heat capacities. For 19 oxide and nitride films the median was 0.8 too, but that range was 0.5 to 1.6, and it predicted the changes between one laboratory's films no better than assuming none. In–Zn and In–Ga–Zn oxides read 0.45 to 0.75, and no oxide of Hf or Zr could be checked. Other temperatures are nearly unchecked, and the cold values can be much lower still, as Si₃N₄'s was at 100 K.", "numerical_tests": "In tests on three to fourteen oxide cells each, other k-points, a higher cutoff or HSE06 moved the value at 300 K by under 2%. Twice the atoms moved Al₂O₃'s by 2%, and SiO₂'s by −1 ± 8%. VASP's force constants, with our own sum, agreed within 3% in two cells.", "cautions": ["Some of these results are doubtful; see the notes after them."], "at_300_k_w_per_m_k": 0.862, "its_standard_error_over_the_cells": 0.02, "by_cell_at_300_k_w_per_m_k": {"1": 0.894, "2": 0.88, "3": 0.752, "4": 0.924, "5": 0.848, "6": 0.874}, "thermal_diffusivity_at_300_k_mm2_per_s": 0.506, "by_temperature_w_per_m_k": {"100 K": 0.432, "150 K": 0.598, "200 K": 0.714, "250 K": 0.798, "300 K": 0.862, "400 K": 0.95, "500 K": 1.01, "600 K": 1.04}, "notes_on_the_results": {"cautions": ["In cell 1, some interpolated modes away from Γ are imaginary, and are left out."]}}, "minimum_thermal_conductivity": {"method": "Cahill and Pohl's formula, for comparison, with the speeds of sound from Voigt's averages of VASP's r²SCAN+rVV10 elastic constants. For those a learned potential proposed how the ions follow a strain.", "known_error": "For about 75 oxides and nitrides, the value at 300 K was a median 1.0 times the measured one, and 0.7 to 1.6 for eight in ten. Such cells' Young's moduli average about a fifth under the measured ones, so the speeds are probably a tenth low.", "longitudinal_and_transverse_speeds_km_per_s": [5.48, 3.38], "at_300_k_w_per_m_k": 1.0, "at_high_temperature_w_per_m_k": 1.1}, "thermodynamics": {"method": "Our harmonic sums over the same r²SCAN+rVV10 modes of our DFT code, at constant volume.", "known_error": "They weren't checked against measurements. They leave out anharmonicity, expansion, the glass transition and the configurational entropy.", "heat_capacity_j_per_g_k": {"100 K": 0.266, "150 K": 0.414, "200 K": 0.54, "250 K": 0.645, "300 K": 0.734, "400 K": 0.871, "500 K": 0.965, "600 K": 1.03}, "vibrational_entropy_at_300_k_j_per_k_and_mole_of_atoms": 14.3, "zero_point_energy_mev_per_atom": 105.0}, "vibrations": {"method": "Our sums over the same harmonic r²SCAN+rVV10 modes and Allen–Feldman diffusivities of our DFT code, with the cells pooled. A participation ratio is 1 where all atoms share a mode's energy equally.", "known_error": "They weren't checked against measurements. In four cells of various glasses, VASP's wavenumbers agreed within about 5 cm⁻¹ (root mean square). So small a cell describes the lowest band poorly, and overstates a localised mode's participation ratio.", "columns": ["per cent of the modes", "their mean diffusivity in mm²/s", "per cent of the conductivity at 300 K", "their mean participation ratio at Γ", "per cent of the infrared intensity at Γ, by the Born charges of every cell"], "by_wavenumber_per_cm": {"0 to 100": [6.6, 0.874, 19.0, 0.48, 0.1], "100 to 200": [11.5, 0.732, 26.9, 0.5, 0.3], "200 to 300": [11.3, 0.608, 20.4, 0.46, 0.9], "300 to 400": [12.7, 0.432, 14.6, 0.47, 3.6], "400 to 500": [11.9, 0.296, 8.2, 0.44, 11.9], "500 to 600": [6.3, 0.278, 3.4, 0.4, 3.5], "600 to 700": [5.1, 0.343, 2.7, 0.36, 3.5], "700 to 800": [6.9, 0.269, 2.3, 0.3, 3.9], "800 to 900": [5.4, 0.15, 0.8, 0.21, 3.9], "900 to 1000": [2.3, 0.061, 0.1, 0.07, 10.7], "1000 to 1100": [7.2, 0.162, 0.6, 0.18, 32.7], "1100 to 1200": [7.8, 0.237, 0.8, 0.22, 18.3], "1200 to 1300": [3.7, 0.219, 0.3, 0.13, 4.7], "1300 to 1400": [1.3, 0.043, 0.0, 0.03, 2.0]}}, "dielectric_response": {"method": "Perturbation theory in r²SCAN+rVV10 by our DFT code, on a shifted 2×2×2 mesh, with the ions' part from the harmonic modes at Γ. One soft mode can dominate that part in a cell, so these are medians over every cell.", "known_error": "These weren't themselves checked against measurements. In 356 oxide cells both constants were a median 2% above those of a method in VASP, whose static constant erred by about 25% against measured oxides. That one was 1.6 to 1.8 times too high for five of nine films with much La or Zr, and only 0.4 to 0.6 of the four highest measured constants, those of Nb₂O₅, SrTa₂O₆, LaLuO₃ and a bismuth borate.", "electronic_dielectric_constant": 2.2, "static_dielectric_constant": 4.14, "mean_born_charges_e": {"Al": 2.74, "O": -1.58, "P": 3.41, "Si": 3.29}}, "run_times": ["r²SCAN+rVV10 relaxation, perturbation theory with a field and Allen–Feldman sums in our DFT code, 6 runs (98 to 104 atoms): 383 to 520 s each on 16 vCPUs (AMD EPYC)."]}